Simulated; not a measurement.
{"formula": "GeWF6", "space_group": "R-3", "property": "phonon spectrum", "method": {"name": "harmonic phonons by finite displacements in r²SCAN+U", "program": "Our DFT code for the forces and phonopy 4.13 for the interpolation, with our own scripts for the force constants and sums", "known_error": "In our tests of r²SCAN, 11 of 136 crystals with a measured structure had an imaginary mode, and in 7 crystals whose lowest mode was at 20i to 73i cm⁻¹, VASP's lay within 9 cm⁻¹ of it."}, "notes": ["The force constants are from frozen waves at 4 distinct wavevectors, on a superlattice that is at least 10 Å across.", "The LO–TO splitting is from Born charges and ε∞ found by perturbation theory in our DFT code with PBEsol+U, on the crystal as relaxed in PBEsol+U, with a U of 6.2 eV on W, so the longitudinal modes and the highest frequency are less sure than the rest.", "The zone's boundary is listed only where a wave doubles the cell.", "The dispersion's lines are in the reciprocal axes of the conventional cell, and run from Γ up to the wave that doubles the primitive cell. A point with * is interpolated, which is least sure for the lowest branches, and can make a real mode imaginary. At ζ = 0 the longitudinal modes have their shift for that direction.", "A negative frequency is an imaginary one.", "Wavevectors q are in the reciprocal axes of the conventional cell.", "The values leave out spin–orbit coupling.", "The remaining notes are on the crystal's structure and ground state.", "The gap in r²SCAN+U may be too narrow, but a U on Mo or W can also open a gap in a crystal that is really a metal.", "The magnetic orders were compared without spin–orbit coupling, which is strong on W, and can change which is lowest.", "r²SCAN+U can choose the wrong magnetic order, or give one to a crystal that really has none."], "caution": "Some of these results are doubtful; see the notes after them.", "structure": {"cell": {"a": 5.228, "c": 15.26}, "sites": [["Ge", "3a", 0, 0, 0], ["W", "3b", 0, 0, 0.5], ["F", "18f", 0.0262, 0.37, 0.2451]], "relaxed_in": "r²SCAN+U (U = 3 eV on W)", "starting_structure": "a calculated one from the Alexandria database"}, "values": {"has_imaginary_modes": true, "most_imaginary_frequency_cm-1": -302, "most_imaginary_at": "q = (1/2, 0, 1/2)", "highest_frequency_cm-1": 607, "optical_frequencies_at_gamma_cm-1": [-22, -22, 79, 79, 86, 99, 99, 116, 116, 164, 181, 198, 201, 201, 231, 333, 333, 417, 417, 446, 607], "frequencies_at_zone_boundary_cm-1": {"q = (1/2, 0, 1/2)": [-302, -299, 36, 49, 66, 69, 74, 84, 123, 133, 151, 162, 196, 202, 208, 219, 253, 272, 306, 336, 465, 473, 569, 589], "q = (0, 0, 3/2)": [-286, -286, 44, 44, 57, 60, 60, 92, 126, 126, 135, 135, 165, 216, 247, 247, 259, 274, 308, 308, 460, 460, 597, 604], "q = (0, 1/2, 1)": [-106, -86, -53, -29, 45, 78, 81, 85, 112, 126, 138, 168, 171, 194, 208, 216, 221, 239, 330, 427, 437, 446, 450, 599]}, "dispersion_cm-1": {"(ζ, 0, 0)": {"ζ = 0": [-22, -22, 0, 0, 0, 79, 86, 99, 99, 100, 116, 164, 164, 181, 198, 201, 231, 259, 333, 333, 417, 446, 560, 607], "ζ = 3/8*": [-265, -247, 32, 44, 56, 63, 70, 103, 116, 134, 143, 168, 186, 201, 211, 214, 234, 263, 318, 341, 446, 466, 559, 597], "ζ = 5/8*": [-289, -211, -10, 42, 54, 68, 84, 95, 117, 132, 148, 150, 178, 195, 211, 220, 253, 263, 317, 344, 439, 471, 557, 595], "ζ = 3/4*": [-288, -137, -60, 32, 52, 65, 83, 96, 109, 130, 134, 154, 160, 191, 217, 223, 256, 268, 308, 341, 421, 474, 573, 598], "ζ = 9/8*": [-250, -230, 23, 36, 55, 64, 78, 103, 112, 123, 135, 143, 169, 216, 225, 231, 253, 266, 315, 325, 441, 453, 590, 602], "ζ = 3/2": [-106, -86, -53, -29, 45, 78, 81, 85, 112, 126, 138, 168, 171, 194, 208, 216, 221, 239, 330, 427, 437, 446, 450, 599]}, "(ζ, ζ, 0)": {"ζ = 0": [-22, -22, 0, 0, 0, 79, 86, 99, 99, 100, 116, 164, 164, 181, 198, 201, 231, 259, 333, 333, 417, 446, 560, 607], "ζ = 1/6*": [-266, -155, -13, 40, 46, 57, 72, 87, 114, 132, 143, 165, 176, 202, 204, 212, 229, 266, 320, 332, 433, 467, 563, 601], "ζ = 1/4*": [-295, -169, -37, 33, 55, 63, 71, 80, 104, 137, 153, 165, 176, 199, 202, 213, 235, 263, 318, 341, 437, 473, 556, 596], "ζ = 1/3*": [-272, -138, -64, 36, 55, 57, 79, 85, 104, 137, 157, 166, 175, 188, 201, 219, 231, 253, 317, 366, 439, 465, 532, 597], "ζ = 1/2": [-106, -86, -53, -29, 45, 78, 81, 85, 112, 126, 138, 168, 171, 194, 208, 216, 221, 239, 330, 427, 437, 446, 450, 599]}, "(0, 0, ζ)": {"ζ = 0": [-22, -22, 0, 0, 0, 79, 79, 99, 99, 116, 116, 160, 181, 194, 201, 201, 231, 266, 333, 333, 417, 417, 592, 607], "ζ = 3/8*": [-146, -146, 18, 18, 24, 88, 88, 101, 101, 137, 137, 141, 182, 205, 212, 212, 232, 268, 328, 328, 426, 426, 593, 607], "ζ = 3/4*": [-225, -225, 26, 26, 44, 77, 77, 110, 110, 114, 143, 143, 176, 215, 230, 230, 240, 272, 320, 320, 443, 443, 594, 606], "ζ = 9/8*": [-271, -271, 37, 37, 55, 67, 67, 96, 119, 119, 140, 140, 169, 216, 242, 242, 253, 274, 312, 312, 456, 456, 596, 605], "ζ = 3/2": [-286, -286, 44, 44, 57, 60, 60, 92, 126, 126, 135, 135, 165, 216, 247, 247, 259, 274, 308, 308, 460, 460, 597, 604]}}, "density_of_states": {"bin_width_cm-1": 40, "percent_of_modes": [4, 12, 9, 12, 9, 11, 6, 2, 5, 1, 3, 5, 0, 2, 4, 1], "percent_imaginary": 10.8}, "mean_frequency_cm-1": null, "zero_point_energy_meV_per_atom": null, "vibrational_entropy_J_per_K_mol_atoms": null, "isochoric_heat_capacity_J_per_K_mol_atoms": null}, "ground_state": {"method": "r²SCAN+U", "program": "our DFT code", "energy_above_hull_meV_per_atom": 64, "magnetic_order": "antiferromagnetic", "kind_of_order_is_decided_in_this_method": false}, "notes_on_the_results": {"notes": ["There are imaginary modes at 4 of the 4 wavevectors that were calculated. The lowest calculated mode is 302i cm⁻¹ at q = (1/2, 0, 1/2). It has 80% of its kinetic energy on F and 20% on Ge. F moves furthest. So the crystal, as calculated, would distort at 0 K.", "The optical frequencies at Γ are without the shift of the longitudinal modes, which takes none above the highest.", "The sums over the modes don't count as values, since they need every mode to be real. With every imaginary mode, which is 10.8% of all, taken as a real one of the same size, the sums over the zone give a mean frequency of 222 cm⁻¹, a zero-point energy of 41.3 meV per atom, and at 298 K an entropy of 32.0 and a heat capacity of 22.0 J/(K·mol of atoms). The lowest gap in the spectrum runs from 274 to 306 cm⁻¹.", "The forces are those of its calculated antiferromagnetic order at 0 K.", "The remaining notes are on the crystal's structure and ground state.", "The magnetic order is undecided, since the lowest states are too close to rank with confidence.", "The gap depends on the order: in r²SCAN+U and on the same k-points, another state, with a net moment of 2.0 μB per formula unit, has a gap that is 0.28 eV narrower."]}, "run_times": {"this_property": ["Our DFT code, r²SCAN+U single point, 43 runs (spin-polarised): from 12 s (16 atoms, 100 k-points) to 89 s (32 atoms, 50 k-points) on 16 vCPUs (AMD EPYC), summing to 40 min.", "Our DFT code, PBEsol+U single point, 4 runs (16 atoms, spin-polarised): from 5 s (25 k-points, light settings) to 8 s (49 k-points) on 4 vCPUs (AMD EPYC), summing to 24 s.", "Our DFT code, PBEsol+U search for the lowest filling of the orbitals, 2 runs (16 atoms, 16 k-points, spin-polarised, light settings): 4 to 31 s each on 4 vCPUs (AMD EPYC).", "Our DFT code, PBEsol+U relaxation, 2 runs (16 atoms, spin-polarised): 10 s (196 k-points, 2 steps) and 12 s (49 k-points, 9 steps) on 16 vCPUs (AMD EPYC).", "Our DFT code, PBEsol+U single point with band energies, 2 runs (16 atoms, 196 k-points, spin-polarised): 9 s (bands at 14 k-points) and 11 s (bands at 48 k-points) on 16 vCPUs (AMD EPYC).", "Our DFT code, PBEsol+U DFPT permittivity and Born charges with their ground state (16 atoms, 49 k-points, further k-points of its own for the field's response, spin-polarised): 32 s on 16 vCPUs (AMD EPYC).", "phonopy, phonon spectrum and thermal properties from given force constants (8 atoms): 4 s on 4 vCPUs (AMD EPYC).", "phonopy, phonon density of states from given force constants (8 atoms): 3 s on 4 vCPUs (AMD EPYC).", "phonopy, phonon dispersion from given force constants (8 atoms): 2 s on 4 vCPUs (AMD EPYC).", "Together these used 11 vCPU-hours."]}}